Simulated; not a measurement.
{"formula": "KPtO2", "space_group": "Cmcm", "property": "band gap", "method": {"name": "HSE06, without phonons or spin–orbit coupling", "program": "dft", "known_error": "We have no test on such magnets, and in our tests on 44 magnetic insulators of 3d metals HSE06 missed the measured gap by 0.7 eV on average."}, "notes": ["Whether the gap is direct is judged in the zone of the magnetic cell, which is twice as large as the crystal's primitive cell and folds its bands.", "Spin–orbit coupling, which is left out, may change this gap.", "The remaining notes are on the crystal's structure and ground state.", "r²SCAN can choose the wrong magnetic order, or give one to a crystal that really has none."], "caution": "The crystal's structure or ground state is in some doubt; see the notes after the results.", "structure": {"cell": {"a": 4.392, "b": 11.633, "c": 6.045}, "sites": [["K", "4c", 0, 0.2027, 0.25], ["Pt", "4c", 0, 0.4971, 0.25], ["O", "8f", 0, 0.3915, 0.5054]], "relaxed_in": "r²SCAN", "starting_structure": "a calculated one from the Alexandria database"}, "values": {"band_gap_eV": 1.66, "gap_type": "indirect, but nearly direct", "least_direct_gap_eV": 1.68, "band_gap_with_spin_orbit_eV": null, "sizes_of_the_largest_moments_within_atomic_spheres_μB": {"Pt": 0.33, "O": 0.23}}, "ground_state": {"method": "r²SCAN", "program": "dft", "energy_above_hull_meV_per_atom": 31, "band_gap_eV": 0.62, "band_gap_with_spin_orbit_eV": 0.55, "magnetic_order": "antiferromagnetic"}, "notes_on_the_results": {"notes": ["HSE06 with spin–orbit coupling isn't set up here for magnets. The change that the coupling makes in r²SCAN would leave a gap of 1.59 eV, but what it does to this partly filled shell there needn't hold in HSE06.", "The remaining notes are on the crystal's structure and ground state.", "In its magnetic order, a distortion strains the crystal by up to 0.6%, which is averaged out in the structure that is given."]}, "run_times": {"this_property": ["HSE06 single point with band energies (16 atoms, 36 k-points, bands at 17 k-points, spin-polarised): 51 s on 16 vCPUs (Intel Xeon)."]}}